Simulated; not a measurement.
{"formula": "VOF2", "space_group": "P1", "property": "effective masses", "method": {"name": "r²SCAN+U without spin–orbit coupling or phonons, as the bare bands' conductivity masses, averaged over each edge's carriers at 300 K", "program": "The DFT code and BoltzTraP2 26.3.1"}, "notes": ["A carrier's mass is the harmonic mean over directions.", "The distance to the next band is the least at one k-point, among the states within 0.1 eV of the edge.", "A density-of-states mass is that of one band with both spins which would hold as many carriers.", "The moments are held in their order, which a real crystal may have lost at 300 K. Another order, even of nearly the same energy, can halve or double a heavy mass.", "Values are capped at 50 mₑ. A heavier mass is only rough, and the interpolation's noise can make it far too light.", "These masses can depend strongly on the U, and with the same U two codes differed by a quarter in one of our tests. Real carriers in such a crystal may hop as small polarons, which are left out.", "Coordinates of k are in the reciprocal axes of the conventional cell.", "The remaining notes are on the crystal's structure and ground state.", "In our tests on five chlorides and bromides, the gap in r²SCAN with a U was up to 1.5 eV too narrow. We have tested no fluoride, whose gap may be several eV too narrow.", "r²SCAN+U can choose the wrong magnetic order, or give one to a crystal that really has none."], "caution": "Some of these results are doubtful; see the notes after them.", "values": {"electron_mass_mₑ": 15, "electron_masses_by_direction_mₑ": {"at 19° from [11−1]": 8.1, "at 30° from [111]": 17, "at 6° from [1−10]": 45}, "electron_density_of_states_mass_mₑ": 8.0, "effective_density_of_conduction_states_at_300_K_per_cm3": 5.7e+20, "conduction_bottom_at": "near k = (−0.38, 0.5, 0.26)", "distance_to_the_next_conduction_band_of_its_spin_eV": 0.0, "distance_to_the_conduction_bottom_of_the_other_spin_eV": 0.29, "hole_mass_mₑ": 6.1, "hole_masses_by_direction_mₑ": {"at 10° from a": 2.6, "at 10° from the normal to the ac plane": 9.6, "along c": "over 50"}, "hole_density_of_states_mass_mₑ": 6.8, "effective_density_of_valence_states_at_300_K_per_cm3": 4.5e+20, "valence_top_at": "zone-boundary point k = (0.5, 0, −0.5)", "distance_to_the_next_valence_band_of_its_spin_eV": 0.03, "distance_to_the_valence_top_of_the_other_spin_eV": 1.6}, "structure": {"cell": {"a": 5.136, "b": 5.128, "c": 13.11, "alpha": 90.09, "beta": 90.34, "gamma": 119.9}, "sites": [["V", "1a", 0, 0, 0], ["V", "1a", 0.0142, -0.0019, 0.4939], ["V", "1a", 0.3268, 0.7071, 0.3278], ["V", "1a", 0.3669, 0.6686, 0.8375], ["V", "1a", 0.628, 0.327, 0.1631], ["V", "1a", 0.7344, 0.3616, 0.6661], ["O", "1a", -0.0092, 0.5724, 0.7501], ["O", "1a", 0.0774, 0.7757, 0.4196], ["O", "1a", 0.3488, 0.2581, 0.0862], ["O", "1a", 0.411, -0.0044, 0.2524], ["O", "1a", 0.6521, 0.7494, 0.914], ["O", "1a", 0.9156, 0.2686, 0.5856], ["F", "1a", 0.0665, 0.3317, 0.9157], ["F", "1a", 0.2543, 0.9297, 0.9134], ["F", "1a", 0.2509, 0.3582, 0.4174], ["F", "1a", 0.3376, 0.106, 0.5858], ["F", "1a", 0.4108, 0.4056, 0.7472], ["F", "1a", 0.5805, -0.0019, 0.7422], ["F", "1a", 0.5965, 0.5976, 0.2565], ["F", "1a", 0.6553, 0.9356, 0.4223], ["F", "1a", 0.7469, 0.0758, 0.0867], ["F", "1a", 0.7469, 0.6807, 0.5886], ["F", "1a", 0.9349, 0.6725, 0.0865], ["F", "1a", 0.9933, 0.4112, 0.2503]], "relaxed_in": "r²SCAN+U (U = 1 eV on V)", "starting_structure": "a calculated one from the Materials Project"}, "ground_state": {"method": "r²SCAN+U", "program": "dft", "energy_above_hull_meV_per_atom": 26, "magnetic_order": "ferromagnetic", "kind_of_order_is_decided_in_this_method": false}, "notes_on_the_results": {"notes": ["Holes, whose edge lies at the zone-boundary point k = (0.5, 0, −0.5): 2.57 mₑ at 10° from a, 9.56 at 10° from the normal to the ac plane and 600 along c, with a harmonic mean of 6.06. Their density-of-states mass, that of one band with both spins which would hold as many carriers as all their valleys do, is 6.82 mₑ. At the edge's own wavevector, the next band of its spin lies 0.10 eV lower. Among the states within 0.1 eV of the edge, that vertical distance falls to about 0.03 eV. The other spin's edge lies about 1.60 eV lower.", "HSE06 puts the conduction bottom at Γ, so the electrons' masses may differ from these.", "The gap of these bands, 1.31 eV, is well under HSE06's, 2.41, but HSE06 can overstate the gaps of such compounds, so either may be the nearer.", "A check of the slopes at some points suggests that the interpolation makes the electrons about 9% too heavy.", "The remaining notes are on the crystal's structure and ground state.", "The crystal lies 26 meV per atom above another structure of this formula, one from our own calculations in space group Cc.", "The magnetic order is undecided, since the lowest states are too close to rank with confidence."], "on_the_method": {"known_error": "We have no test on magnets or on bands as narrow as its electrons' and holes', whose masses depend strongly on the functional and the U, and whose real carriers often hop as small polarons."}}, "run_times": {"this_property": ["r²SCAN+U single point with band energies, 6 runs (24 atoms, 160 k-points, spin-polarised): from 51 s (bands at 1 k-point) to 2.9 min (bands at 320 k-points) on 16 vCPUs (AMD EPYC), summing to 11 min.", "BoltzTraP2, band interpolation and Boltzmann transport (24 atoms, 12 bands, 391 irreducible k-points): 14 s on 4 vCPUs (AMD EPYC).", "Together these used 3.0 vCPU-hours."]}}